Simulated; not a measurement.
{"formula": "Zr2IrAl", "space_group": "P2_1/m", "property": "Mössbauer parameters", "of": {"nucleus": "193Ir"}, "method": {"name": "r²SCAN", "program": "dft", "known_error": "These runs use's own PAW data, which differ from the ground state's."}, "notes": ["Spin–orbit coupling is left out, which can move the gradients at and beside Ir. In our tests it moved some heavy elements' by next to nothing, and Bi's in Bi₂Se₃ by over half."], "values": {"sites": {"Ir": {"isomer_shift_mm_per_s": 1.84, "quadrupole_splitting_mm_per_s": 2.91, "Vzz_1e21_V_per_m2": 18.7, "asymmetry": 0.24, "Vzz_axis": "at 81° to its shortest bond (to Al)"}}}, "structure": {"cell": {"a": 5.68, "b": 4.353, "c": 6.758, "beta": 113.59}, "sites": [["Zr", "2e", 0.1695, 0.25, 0.4161], ["Zr", "2e", 0.2333, 0.25, 0.9183], ["Ir", "2e", 0.6477, 0.25, 0.3056], ["Al", "2e", 0.6622, 0.25, 0.7697]], "relaxed_in": "r²SCAN", "starting_structure": "a calculated one from the Alexandria database"}, "ground_state": {"method": "r²SCAN", "program": "dft", "energy_above_hull_meV_per_atom": 79, "magnetic_order": "none"}, "notes_on_the_results": {"notes": ["The parameters are for atoms at rest. Velocities are for the γ ray of 73 keV. The splitting has the sign of eQVzz, for the ground level's tabulated quadrupole moment Q of +751 mb (Stone, IAEA, INDC(NDS)-0833, 2021).", "By Löwdin's projections in the DFT code, Ir's d orbitals hold 7.92 electrons, and dxy + dx²−y² − (dxz + dyz)/2 − dz² is −0.03, with z along the axis of Vzz. These counts move charge from anions to cations, so they compare only between sites with like neighbours, and to about 0.03 electron. A positive imbalance makes Vzz more positive, but uneven p orbitals, which aren't counted, often outweigh it.", "The isomer shift is against Ir metal, from the density at the nucleus by a straight line that is fitted to the measured shifts of 7 sites. So few sites make the known error itself unsure, and five of them are complex ions, which we calculated in salts of our own choice."]}, "run_times": {"this_property": ["r²SCAN single point with electric field gradients (8 atoms, 2,592 k-points): 43 s on 16 vCPUs (Intel Xeon).", "r²SCAN single point with electric field gradients on a coarser k-mesh as a check (8 atoms, 1,320 k-points): 50 s on 4 vCPUs (Intel Xeon).", "r²SCAN single point (8 atoms, 560 k-points): 17 s on 16 vCPUs (Intel Xeon).", "Together these used 19 vCPU-minutes."]}}